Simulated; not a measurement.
{"formula": "CoFe2Br8", "space_group": "C2/m", "property": "Bader charges", "method": {"name": "r²SCAN+U+rVV10 (U = 2.3 eV on Co and 2.5 eV on Fe), with Bader's analysis of the density", "program": "our DFT code", "known_error": "In our tests on over 100 crystals, our DFT code's and VASP's mean charges of an element differed by 0.01 e in the median, and by about 0.3 e at most, in perchlorates, where our DFT code's match a calculation with all the electrons."}, "notes": ["Sites are numbered by element in the order of the structure's list, and are given only where an element's atoms differ by 0.05 e or more.", "A Bader charge is not an oxidation state: in a salt it's usually smaller, and in an alloy it also counts how the atoms share the space.", "Our own script averages the atoms' charges, and gives any maximum of the density on a bond between two like atoms of a non-metal or metalloid to those atoms.", "The remaining notes are on the crystal's structure and ground state.", "In our tests on five chlorides and bromides, the gap in r²SCAN with a U was up to 1.5 eV too narrow.", "r²SCAN+U+rVV10 can choose the wrong magnetic order, or give one to a crystal that really has none."], "caution": "The crystal's structure or ground state is in some doubt; see the notes after the results.", "values": {"mean_charges_e": {"Co": 1.14, "Fe": 1.41, "Br": -0.49}, "charges_of_unlike_sites_e": {"Br1": -0.52, "Br2": -0.46, "Br3": -0.5}, "mean_basin_volumes_Å3": {"Co": 11.6, "Fe": 12.3, "Br": 36.1}}, "structure": {"cell": {"a": 13.23, "b": 7.845, "c": 6.278, "beta": 87.6}, "sites": [["Co", "2a", 0, 0, 0], ["Fe", "4i", 0.1728, 0, 0.3805], ["Br", "4i", 0.168, 0, 0.7578], ["Br", "4i", 0.3402, 0, 0.2697], ["Br", "8j", 0.0814, 0.2313, 0.2336]], "relaxed_in": "r²SCAN+U+rVV10 (U = 2.3 eV on Co and 2.5 eV on Fe)", "starting_structure": "a calculated one from the Open Quantum Materials Database"}, "ground_state": {"method": "r²SCAN+U+rVV10", "program": "our DFT code", "energy_above_hull_meV_per_atom": 52, "magnetic_order": "antiferromagnetic"}, "notes_on_the_results": {"notes": ["The remaining notes are on the crystal's structure and ground state.", "The crystal's relaxation moved far from the starting structure."]}, "run_times": {"this_property": ["Our DFT code, r²SCAN+U+rVV10 single point with Bader charges (22 atoms, 60 k-points, spin-polarised): 81 s on 16 vCPUs (Intel Xeon)."]}}